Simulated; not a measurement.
{"formula": "TcHBrCl6", "space_group": "P1", "property": "Bader charges", "method": {"name": "r²SCAN+rVV10, with Bader's analysis of the density", "program": "our DFT code", "known_error": "In our tests on over 100 crystals, our DFT code's and VASP's mean charges of an element differed by 0.01 e in the median, and by about 0.3 e at most, in perchlorates, where our DFT code's match a calculation with all the electrons."}, "notes": ["Sites are numbered by element in the order of the structure's list, and are given only where an element's atoms differ by 0.05 e or more.", "A Bader charge is not an oxidation state: in a salt it's usually smaller, and in an alloy it also counts how the atoms share the space.", "Our own script averages the atoms' charges, and gives any maximum of the density on a bond between two like atoms of a non-metal or metalloid to those atoms.", "The remaining notes are on the crystal's structure and ground state.", "Without a U, the gap in r²SCAN+rVV10 of a compound with moments on an open d shell can be several times too narrow.", "r²SCAN+rVV10 can choose the wrong magnetic order, or give one to a crystal that really has none."], "caution": "The crystal's structure or ground state is in some doubt; see the notes after the results.", "values": {"mean_charges_e": {"Tc": 1.68, "H": 0.42, "Br": 0.19, "Cl": -0.38}, "charges_of_unlike_sites_e": {"Cl1": -0.41, "Cl2": -0.42, "Cl3": -0.42, "Cl4": -0.36, "Cl5": -0.33, "Cl6": -0.34}, "mean_basin_volumes_Å3": {"Tc": 12.5, "H": 2.6, "Br": 33.8, "Cl": 28.2}}, "structure": {"cell": {"a": 6.146, "b": 6.155, "c": 7.194, "alpha": 89.15, "beta": 86.91, "gamma": 59.92}, "sites": [["Tc", "1a", 0, 0, 0], ["H", "1a", 0.5011, 0.0166, 0.0292], ["Br", "1a", 0.8277, 0.3262, 0.504], ["Cl", "1a", 0.0105, 0.7125, 0.802], ["Cl", "1a", 0.2544, 0.7221, 0.2095], ["Cl", "1a", 0.3276, 0.015, 0.8346], ["Cl", "1a", 0.6339, 0.0211, 0.1794], ["Cl", "1a", 0.683, 0.338, 0.8213], ["Cl", "1a", 0.957, 0.3472, 0.1878]], "relaxed_in": "r²SCAN+rVV10", "starting_structure": "a calculated one from the Alexandria database"}, "ground_state": {"method": "r²SCAN+rVV10", "program": "our DFT code", "energy_above_hull_meV_per_atom": 32, "magnetic_order": "antiferromagnetic"}, "notes_on_the_results": {"notes": ["The basins leave out 7% of the cell, where the density is under 0.001 electrons per bohr³.", "The remaining notes are on the crystal's structure and ground state.", "The crystal's relaxation moved far from the starting structure."]}, "run_times": {"this_property": ["Our DFT code, r²SCAN+rVV10 single point with Bader charges (18 atoms, 90 k-points, spin-polarised): 66 s on 16 vCPUs (Intel Xeon)."]}}